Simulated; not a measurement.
{"formula": "Ta3N5", "space_group": "Cmcm", "property": "a dopant's or impurity's charge states, levels and formation energy", "of": {"defect": "interstitial Cu"}, "series": ["Guests between the atoms in Ta3N5 (Cmcm)", "Cu between the atoms in different crystals"], "results": {"r²SCAN": {"method": {"name": "r²SCAN supercell at one k-point, searched from several starting structures in PBEsol, corrected for its size, and set against HSE06's band edges, with the energies of the states that are stable or nearly so from a larger supercell of 160 atoms", "program": "VASP 6.6.1 for the supercells and the alignment of the band edges, and our DFT code for the host's permittivities, gap in HSE06 and competing phases, with our own scripts for the search, the relaxations and the size correction", "known_error": "As it's run here, against 10 measured levels of interstitials (all in Si or Ge), this method was 0.08 eV off on average, or 7% of the gap (18% at worst), where guessing mid-gap is 27% off. Any that it didn't find in the gap (2) count as at its edge. That passed our mark. The tests of the method as it's run here weren't blind: the calculation, and our rules for which values count, were refined after results on those cases had been seen, though nothing was fitted to them. Formation energies were checked only for 8 interstitial 3d metals in Si, and were 0.43 eV (16%) from measured ones on average, and mostly too low.", "formation_energies": "They are VASP's, all lowered by 0.04 eV, which is our DFT code's difference from it on single points at a charge of +1, each with its own elements. That is because VASP's PAW files here are lighter."}, "values": {"host_band_gap_in_HSE06_eV": 2.27, "stable_charges": [3, 2, 1, 0], "further_charges_may_be_stable": true, "transition_levels": [{"charges": "+3/+2", "above_valence_band_eV": 0.33, "below_conduction_band_eV": 1.94}, {"charges": "+2/+1", "above_valence_band_eV": 0.57, "below_conduction_band_eV": 1.7}, {"charges": "+1/0", "above_valence_band_eV": null, "below_conduction_band_eV": null}], "formation_energy_with_fermi_level_at_valence_band_top_eV": {"+3": -1.67, "+2": -1.34, "+1": -0.77, "0": null}, "formation_energy_with_fermi_level_in_mid_gap_eV": 0.37, "growth_for_these_energies": {"favours_the_defect": "most", "chemical_potentials_from_elements_at_0_K_eV": {"Cu": 0.0}, "in_equilibrium_with": ["elemental Cu"]}, "unpaired_electrons": {"+3": 0, "+2": 1, "+1": 0}, "capture_of_a_carrier": {"charge_before": 2, "captures": "electron", "zero_phonon_line_eV": 1.7, "relaxation_energy_eV": 0.46, "mean_phonon_energy_meV": 59, "huang_rhys_factor": 7.7, "classical_barrier_to_nonradiative_capture_eV": 0.84, "emission_peak_if_radiative_eV": 1.24, "emission_width_at_300_K_eV": 0.43}}, "bader_charges": {"method": "Bader's partition of r²SCAN's density in our DFT code, on VASP's structures and spins, in units of e. They are usually much smaller than formal charges.", "by_the_cell's_charge": {"+3": {"guest": 0.89, "nearest_neighbours": [{"element": "N", "count": 3, "mean_charge": -1.51, "in_the_perfect_crystal": -1.59}]}, "+2": {"guest": 0.83, "nearest_neighbours": [{"element": "N", "count": 3, "mean_charge": -1.57, "in_the_perfect_crystal": -1.59}]}, "+1": {"guest": 0.6, "nearest_neighbours": [{"element": "N", "count": 3, "mean_charge": -1.61, "in_the_perfect_crystal": -1.59}]}}}, "second_code": {"method": "Our DFT code repeated the stable states in r²SCAN as single points on VASP's structures and spins, with its own PAW files and its own energies of the elements. It then searched each for a lower electronic state, with the spin free and the atoms held. The structures, the band edges, any change in a larger supercell and any hydrogen-like estimate are taken from the first calculation, so those aren't checked.", "levels_above_valence_band": {"(+3/+2)": {"VASP_eV": 0.33, "dft_eV": 0.34, "difference_as_percent_of_the_gap": 0.5}, "(+2/+1)": {"VASP_eV": 0.57, "dft_eV": 0.61, "difference_as_percent_of_the_gap": 1.7}}, "formation_energy_from_the_elements_in_mid_gap": {"VASP_eV": 0.4, "dft_eV": 0.37, "difference_as_percent": -8.9}, "search_by_charge": {"+3": "It found no state more than 0.05 eV lower.", "+2": "It found no state more than 0.05 eV lower.", "+1": "It found no state more than 0.05 eV lower."}}, "g0w0": {"method": "Our DFT code ran G₀W₀ from r²SCAN, without spin–orbit coupling, on the host's own cell, with a k-mesh of 4×4×2, and on the defect's closed shells, with the supercell's 80 sites and one k-point. A closed shell's quasiparticle gives the level with the atoms held, and our own code corrects that for the cell's size, taking its charge as a point. VASP's energy of the relaxation that follows is added where an electron leaves, and subtracted where one arrives. A level that takes several electrons at once is the mean of its steps. These levels weren't converged in the cell's size or checked against measurements, and a d or f level can depend strongly on the functional from which G₀W₀ starts.", "host's_gap_eV": 2.08, "levels": {"(+3/+2)": {"r²SCAN's_level_as_percent_of_HSE06's_gap": 14, "G₀W₀'s_level_above_its_valence_band_eV": 0.14, "as_percent_of_its_gap": 7, "steps": [{"from_charge": 3, "to_charge": 2, "G₀W₀'s_level_with_the_atoms_held_eV": 0.24, "r²SCAN's_relaxation_energy_eV": 0.18, "change_in_a_larger_supercell_eV": 0.08}]}, "(+2/+1)": {"r²SCAN's_level_as_percent_of_HSE06's_gap": 25, "G₀W₀'s_level_above_its_valence_band_eV": 0.32, "as_percent_of_its_gap": 15, "steps": [{"from_charge": 1, "to_charge": 2, "G₀W₀'s_level_with_the_atoms_held_eV": -0.13, "r²SCAN's_relaxation_energy_eV": 0.38, "change_in_a_larger_supercell_eV": 0.07}]}}}}, "HSE06": {"method": {"name": "HSE06 supercell at one k-point, with the atoms relaxed from where r²SCAN left them after a search in PBEsol, and also from where the other hybrid did, and corrected for its size, with r²SCAN's changes of energy in a larger supercell of 160 atoms", "program": "Our DFT code, after the semilocal runs in VASP 6.6.1, with our own scripts for the search, the relaxations and the size correction", "known_error": "As it's run here, against 9 measured levels of interstitials (all in Si or Ge), this method was 0.13 eV off on average, or 12% of the gap (28% at worst), where guessing mid-gap is 26% off. Any that it didn't find in the gap (2) count as at its edge. That missed our pass mark, since it lacked over a fifth of the levels. It gave no value for 1 more. The tests of the method as it's run here weren't blind: the calculation, and our rules for which values count, were refined after results on those cases had been seen, though nothing was fitted to them."}, "values": {"host_band_gap_eV": 2.27, "stable_charges": [3, 2, 1, 0], "further_charges_may_be_stable": true, "transition_levels": [{"charges": "+3/+2", "above_valence_band_eV": 0.11, "below_conduction_band_eV": 2.16}, {"charges": "+2/+1", "above_valence_band_eV": 0.56, "below_conduction_band_eV": 1.71}, {"charges": "+1/0", "above_valence_band_eV": null, "below_conduction_band_eV": null}], "capture_of_a_carrier": {"charge_before": 2, "captures": "electron", "zero_phonon_line_eV": 1.71, "relaxation_energy_eV": 0.59, "mean_phonon_energy_meV": 62, "huang_rhys_factor": 9.4, "classical_barrier_to_nonradiative_capture_eV": 0.54, "emission_peak_if_radiative_eV": 1.12, "emission_width_at_300_K_eV": 0.49}}}, "DD-RSH-CAM": {"method": {"name": "DD-RSH-CAM supercell at one k-point, with the atoms relaxed from where r²SCAN left them after a search in PBEsol, and also from where the other hybrid did, and corrected for its size, with r²SCAN's changes of energy in a larger supercell of 160 atoms", "program": "Our DFT code, after the semilocal runs in VASP 6.6.1, with our own scripts for the search, the relaxations and the size correction", "known_error": "As it's run here, against 9 measured levels of interstitials (all in Si or Ge), this method was 0.23 eV off on average, or 20% of the gap (54% at worst), and mostly too high, where guessing mid-gap is 26% off. Any that it didn't find in the gap (2) count as at its edge. That missed our pass mark, since it lacked over a fifth of the levels. It gave no value for 1 more. The tests of the method as it's run here weren't blind: the calculation, and our rules for which values count, were refined after results on those cases had been seen, though nothing was fitted to them."}, "values": {"host_band_gap_eV": 2.31, "stable_charges": [2, 1, 0], "further_charges_may_be_stable": true, "transition_levels": [{"charges": "+2/+1", "above_valence_band_eV": 1.08, "below_conduction_band_eV": 1.23}, {"charges": "+1/0", "above_valence_band_eV": null, "below_conduction_band_eV": null}], "capture_of_a_carrier": {"charge_before": 2, "captures": "electron", "zero_phonon_line_eV": 1.23, "relaxation_energy_eV": 0.69, "mean_phonon_energy_meV": 59, "huang_rhys_factor": 11.8, "classical_barrier_to_nonradiative_capture_eV": 0.1, "emission_peak_if_radiative_eV": 0.54, "emission_width_at_300_K_eV": 0.53}}}}, "agreement": "The functionals r²SCAN, HSE06 and DD-RSH-CAM agree that this defect can turn positive (a donor level), but not on its charges: in r²SCAN and HSE06 it is stable at a charge of +3, +2, +1 and 0; in DD-RSH-CAM at +2, +1 and 0. A level counts here however deep it is, and needn't dope the crystal. Further charges may be stable in each. Of the levels that can be compared, (+2/+1) differs most: r²SCAN, HSE06 and DD-RSH-CAM put it 25%, 25% and 47% of the way up their gaps, and differ by 22% of the gap. Levels that aren't settled in r²SCAN, HSE06 and DD-RSH-CAM are left out of this comparison, and may differ more. These results aren't independent: the hybrids start from r²SCAN's structures and spins, or from each other's, and try no other charge, and r²SCAN takes HSE06's band edges.", "formation_energy_from_the_elements_in_mid_gap": {"about": "The guest comes from its element at 0 K, and any atom that it replaces returns to its own, so no compound limits their chemical potentials. The Fermi level is in the middle of HSE06's gap, and each method has its own lowest charge there. The elements have r²SCAN's structures and magnetic orders in each method, but for weak moments and moves worth under 0.05 eV, and any change that r²SCAN found in a larger supercell is added in each. Unless it's noted otherwise, the r²SCAN and rev-vdW-DF2 values are VASP's, shifted by our DFT code's difference from it on single points in r²SCAN. The HSE06 value comes from the same code and supercells as its levels, with no dispersion forces. The rev-vdW-DF2 value comes from single points in VASP on r²SCAN's structures and spins, at each charge within 0.5 eV of the lowest in r²SCAN. HSE06's and rev-vdW-DF2's formation energies haven't been checked against measurements.", "r²SCAN": {"program": "VASP, shifted towards our DFT code", "charge": 1, "energy_eV": 0.37}, "HSE06": {"program": "our DFT code", "charge": 1, "energy_eV": 0.17, "by_charge_with_fermi_level_at_valence_band_top_eV": {"+3": -1.63, "+2": -1.53, "+1": -0.96}}, "rev-vdW-DF2": {"program": "VASP, shifted towards our DFT code", "charge": 1, "energy_eV": 0.31}, "agreement": {"on_the_sign": "they agree", "spread_eV": 0.2, "spread_as_percent_of_the_mean_size": 71}}, "explaining_quantities": {"about": "These are for the first supercell, and the charges that came out stable, except those whose energy is only an estimate. Each functional relaxes from the last one's structure, and stops once it's predicted to gain under 8 meV more (16 in r²SCAN, after its first step), so distances may be a few hundredths of an Å off its own minimum, or still the last one's. One k-point can split bonds that should be equal, by as much as 6% for a soft centre in a narrow gap, and so a splitting of that size doesn't show a real distortion. A guest's move off its site may be false too. Orbitals are Kohn–Sham ones at the supercell's one k-point, which misses the band edges, and count from that functional's own valence-band top with no correction for the cell's charge, so they aren't transition levels. The nearest atoms needn't all be bonded.", "host_band_edges_on_r²SCAN's_structure_with_the_mean_potentials_aligned": {"r²SCAN": {"valence_band_top_eV": 0.0, "conduction_band_bottom_eV": 1.58}, "HSE06": {"valence_band_top_eV": -0.42, "conduction_band_bottom_eV": 1.85}}, "host_static_permittivity_in_r²SCAN_principal_values": [33.6, 38.1, 57.0], "r²SCAN": {"moments_and_shares": "within VASP's atomic spheres", "by_charge": {"+3": {"nearest_atoms_Å": {"N": [1.9, 1.91, 2.06, 2.51]}, "largest_move_of_a_host_atom_Å": 0.28, "the_cell's_moment_μB": 0, "highest_filled_orbital": {"eV": -0.33, "percent_on_the_guest": 6}, "lowest_empty_orbital": {"eV": 0.06, "percent_on_the_guest": 31}}, "+2": {"nearest_atoms_Å": {"N": [1.91, 1.92, 2.07], "Ta": [2.72]}, "largest_move_of_a_host_atom_Å": 0.19, "the_cell's_moment_μB": 1, "moment_on_the_guest_μB": 0.37, "highest_filled_orbital": {"eV": -0.23, "percent_on_the_guest": 5}, "lowest_empty_orbital": {"eV": 0.31, "percent_on_the_guest": 44}}, "+1": {"no_atom_moved_in_this_functional": true, "nearest_atoms_Å": {"N": [1.94, 1.94, 2.15], "Ta": [2.67]}, "largest_move_of_a_host_atom_Å": 0.09, "the_cell's_moment_μB": 0, "highest_filled_orbital": {"eV": 0.04, "percent_on_the_guest": 45}, "lowest_empty_orbital": {"eV": 2.07, "percent_on_the_guest": 0}}}}, "HSE06": {"moments_and_shares": "Hirshfeld's and Voronoi's, in our DFT code", "by_charge": {"+3": {"nearest_atoms_Å": {"N": [1.9, 1.9, 1.99, 2.14]}, "largest_move_of_a_host_atom_Å": 0.48, "the_cell's_moment_μB": 0, "highest_filled_orbital": {"eV": -0.36, "percent_on_the_guest": 1}, "lowest_empty_orbital": {"eV": 1.15, "percent_on_the_guest": 29}}, "+2": {"nearest_atoms_Å": {"N": [1.91, 1.91, 2.07, 2.69]}, "largest_move_of_a_host_atom_Å": 0.21, "the_cell's_moment_μB": 1, "moment_on_the_guest_μB": 0.5, "highest_filled_orbital": {"eV": -0.27, "percent_on_the_guest": 1}, "lowest_empty_orbital": {"eV": 1.33, "percent_on_the_guest": 43}}, "+1": {"nearest_atoms_Å": {"N": [1.95, 1.95, 2.17], "Ta": [2.67]}, "largest_move_of_a_host_atom_Å": 0.08, "the_cell's_moment_μB": 0, "highest_filled_orbital": {"eV": -0.07, "percent_on_the_guest": 28}, "lowest_empty_orbital": {"eV": 2.78, "percent_on_the_guest": 0}}}}, "DD-RSH-CAM": {"moments_and_shares": "Hirshfeld's and Voronoi's, in our DFT code", "by_charge": {"+2": {"nearest_atoms_Å": {"N": [1.93, 1.93, 2.11, 2.55]}, "largest_move_of_a_host_atom_Å": 0.23, "the_cell's_moment_μB": 1, "moment_on_the_guest_μB": 0.74, "highest_filled_orbital": {"eV": -0.29, "percent_on_the_guest": 0}, "lowest_empty_orbital": {"eV": 2.6, "percent_on_the_guest": 38}}, "+1": {"nearest_atoms_Å": {"N": [1.98, 1.98, 2.21], "Ta": [2.7]}, "largest_move_of_a_host_atom_Å": 0.08, "the_cell's_moment_μB": 0, "highest_filled_orbital": {"eV": -0.21, "percent_on_the_guest": 10}, "lowest_empty_orbital": {"eV": 2.83, "percent_on_the_guest": 0}}}}}, "structure": {"host": {"relaxed_in": "r²SCAN", "relaxed_by": "our DFT code", "cell": {"a": 3.872, "b": 10.262, "c": 10.298}, "sites": [["Ta", "4c", 0, 0.1966, 0.25], ["Ta", "8f", 0, 0.1334, 0.56], ["N", "4c", 0, 0.763, 0.25], ["N", "8f", 0, 0.047, 0.1187], ["N", "8f", 0, 0.3079, 0.0741]], "starting_structure": "a measured one from the Crystallography Open Database"}, "defect_in_r²SCAN": {"supercell_vectors_Å": [[0.0, -10.262, 0.0], [0.0, 0.0, 10.298], [-9.681, -5.131, 0.0]], "the_16_nearest_atoms_from_the_guest_by_charge_Å": {"+3": [["N", 1.87, -0.22, -0.25], ["N", -1.88, -0.21, -0.24], ["N", 0.01, 1.96, -0.62], ["N", 0.01, -2.29, 1.03], ["Ta", -2.01, 1.68, -0.9], ["Ta", 2.03, 1.68, -0.9], ["N", 0.0, -1.74, -2.23], ["Ta", -1.98, -1.8, 1.15], ["Ta", 2.0, -1.8, 1.15], ["N", -1.93, -0.22, 2.43], ["N", 1.96, -0.22, 2.43], ["Ta", -1.96, -1.14, -2.17], ["Ta", 1.98, -1.14, -2.19], ["N", -1.99, 0.73, -2.71], ["N", 2.03, 0.73, -2.72], ["N", -1.93, 2.7, 1.08]], "+2": [["N", -1.88, 0.29, -0.23], ["N", 1.88, 0.29, -0.23], ["N", 0.01, -1.97, -0.65], ["Ta", -2.01, -1.61, -0.89], ["N", 0.0, 2.5, 1.1], ["Ta", 2.02, -1.6, -0.89], ["N", 0.01, 1.81, -2.22], ["Ta", 1.97, 1.88, 1.14], ["Ta", -1.97, 1.88, 1.15], ["N", -1.91, 0.31, 2.45], ["N", 1.94, 0.31, 2.45], ["Ta", -1.95, 1.21, -2.15], ["Ta", 1.96, 1.21, -2.15], ["N", -1.98, -0.65, -2.7], ["N", 2.01, -0.65, -2.7], ["N", -1.94, -2.63, 1.09]], "+1": [["N", -1.9, 0.32, -0.18], ["N", 1.91, 0.31, -0.18], ["N", 0.0, -2.05, -0.65], ["Ta", -1.98, -1.59, -0.83], ["Ta", 1.99, -1.58, -0.84], ["N", 0.0, 1.83, -2.19], ["N", -0.01, 2.63, 1.17], ["Ta", 1.92, 1.89, 1.17], ["Ta", -1.94, 1.89, 1.18], ["Ta", -1.94, 1.22, -2.08], ["Ta", 1.94, 1.22, -2.08], ["N", -1.92, 0.33, 2.5], ["N", 1.92, 0.33, 2.5], ["N", -1.97, -0.64, -2.65], ["N", 1.98, -0.64, -2.65], ["N", 1.94, -2.6, 1.15]]}}}, "notes": {"on all the methods": ["Charges from +3 to −1 were calculated, in a supercell of 80 atoms whose images lie 10.3 Å apart. There, at one mean-value k-point, away from Γ, VASP relaxed 63 defect structures with PBEsol, and then, with r²SCAN, the best at each charge that the defect held. A relaxation stops, often at its first step in the second functional, once it is predicted to gain under 4 meV more in the first or 8 meV in the second (16 after its first step), and that gain is counted. One that runs out of steps may have up to 50 meV left. The size correction (after Kumagai and Oba) uses a static permittivity of 34 to 57 by axis. Of the structures in PBEsol, 36 began from random places, at charges of +3, +2 and +1. Where PBEsol left other forms near the best there, the lowest few were relaxed in r²SCAN too. Last, one in PBEsol began from the best structure of a nearby charge. That stage, with its finds carried to nearby charges, lowered the first supercell's own state by 0.12 eV at +3.", "Only its likeliest places and some random ones were calculated, so a lower one may have been missed.", "A guest that takes a host atom's site, and leaves that atom between the others, can count as this defect too, but the search often misses such forms. The values aren't compared with those of the two as separate defects, which may cost less.", "Only the nearest neighbours are listed, so longer bonds may be left out.", "Every value leaves out spin–orbit coupling, which in r²SCAN hardly changes the host's gap.", "The host was relaxed with its symmetry kept. On a coarser k-mesh that both codes took, VASP's gap with the supercell's PAW files differs from our DFT code's in HSE06 by −0.074 eV (−3.2%), and in DD-RSH-CAM by −0.147 eV (−6.4%). The conduction-band bottom is set by our DFT code's gap, so depths below it from VASP's cells would change by as much against VASP's own.", "DD-RSH-CAM's share of exact exchange comes from the electronic permittivity in r²SCAN, and wasn't made self-consistent. Fitted to the screening in the random-phase approximation on r²SCAN's bands, its inverse range is 1.43 Å⁻¹.", "The search can still miss a lower structure. In 91 settled defects of a random sample, twelve further random starting structures at each charge that they held lowered the least energy at some Fermi level by over 0.1 eV in 11, in r²SCAN's first supercell. The median of those falls was 0.4 eV (17% of the gap), and the largest 1.9 eV. Counting unstable charges too, 27 of 424 states fell by over 0.1 eV. This record's values include no such further random structures.", "At a charge of +3, the stage with random starts replaced the search's earlier state, for a gain of under 0.5 eV. That earlier state didn't go on to any larger supercell or hybrid, where it could be the lower. ", "To scale any error here, 0.1 eV is 4.4% of this crystal's gap in HSE06. The tests and other runs of ours that the methods' notes cite mostly used earlier builds of the programs."], "on r²SCAN": ["Aligned by the mean electrostatic potential, HSE06's valence-band top lies 0.42 eV below r²SCAN's, and its conduction-band bottom 0.26 eV above r²SCAN's, whose gap is 1.58 eV with the supercell's settings. Unless it is said below, a deep level stays put while those edges move, so its depth changes by that edge's shift.", "With r²SCAN, VASP also relaxed the states that are stable or nearly so in a larger supercell, of 160 atoms whose images lie 12.9 Å apart, and corrected them likewise. That changed their energies by −0.15 eV at +3, −0.07 eV at +2 and +0.01 eV at +1. The results include those changes, while the structures and the relaxation that follows a capture are the first cell's. Any other charge takes the change of the nearest one that was repeated. Counting from the valence-band top, the first cell alone gave (+3/+2) at 0.24 eV; (+2/+1) at 0.50 eV; (+1/0) not settled.", "The level (+1/0) isn't settled: at a charge of 0, its electron might trap itself in so polar a crystal, and no distortion that would trap it was calculated. It isn't known whether the defect can turn negative.", "At a charge of +1, it has 3 N at 1.94 to 2.15 Å. At a charge of +2, with one unpaired electron and 41% of the atoms' spin on one Cu, it has 3 N at 1.91 to 2.07 Å. At a charge of +3, it has 3 N at 1.90 to 2.06 Å.", "At a charge of +2 the defect can capture an electron from the conduction-band bottom, which frees 1.70 eV. The atoms then move, by 1.7 amu^½ Å in mass-weighted distance, and give 0.46 eV to phonons, so the emission peaks at 1.24 eV. Of that relaxation, 0.15 eV is the correction for the cell's size, mostly for the ions' polarisation beyond it. The motion and its forces are only those within the cell. By the forces that set off that motion, the phonons' mean energy is 59 meV, and so the Huang–Rhys factor is 7.7. That makes the band 0.39 eV wide at half its height in the cold, and 0.43 eV at 300 K. The two states' parabolas cross 0.84 eV up, which is the classical barrier to capture without light. Any error in HSE06's gap passes into these energies. Stiff modes rule the phonons' mean energy, so the Huang–Rhys factor is a lower bound. This isn't the light of a transition within Cu's own d or f shells, which wasn't calculated. In our tests of an earlier version of this method in GaN, emission peaks were 0.15 to 0.9 eV too low, or 4 to 26% of its gap.", "Where Cu has a partly filled d or f shell, its levels are less sure, since r²SCAN misplaces such a shell.", "These further numbers aren't settled. With a calculated band mass of 0.46 free-electron masses, a hydrogen-like model would bind the electron at a charge of 0 by under 0.01 eV.", "These numbers aren't settled, and are only for information. With the Fermi level at the valence-band top, the formation energy came out at 1.50 eV or less at a charge of 0. A bound isn't a run's energy, but that of the next charge with a weakly bound carrier added.", "With the Fermi level less than 0.77 eV above the valence-band top its energy is below zero, so it would form until it had pushed the Fermi level back.", "The level (+3/+2) lies inside r²SCAN's own valence band, and would leave the gap if it moved with that edge to HSE06's.", "The chemical potentials rest on energies at 0 K in r²SCAN, by our DFT code, of the elements, the host and any competing phases, each relaxed within its symmetry and searched for lower magnetic states in small cells. Those phases were picked from lists of known and predicted crystals by earlier calculations and learned potentials' estimates, so one may have been missed. Unmeasured cells that seem to be only the host with a little of the guest weren't counted."], "on HSE06": ["Our DFT code then relaxed the perfect cell and four of the defect's structures in HSE06, on the same lattice. The perfect cell's atoms moved by up to 0.01 Å, which gained 0.03 eV, and the defect's structures were given the same moves beforehand. The valence-band top and the gap of 2.27 eV are HSE06's by our DFT code for the crystal's own cell, whose atoms were relaxed likewise, but on a k-mesh and with its symmetry kept. That hardly changed the gap.", "At each structure's end our DFT code searched for a lower electronic state, with the net spin free. The atoms were held in that search, so it can miss a state that is lower only once they have moved. For the states that count it found none more than 0.03 eV lower.", "At a charge of +3 the defect was also relaxed from the structure and spin that it has in DD-RSH-CAM, which gave no clearly lower state that it holds tightly.", "With r²SCAN, VASP also relaxed the states that are stable or nearly so in a larger supercell, of 160 atoms whose images lie 12.9 Å apart, and corrected them likewise. That changed their energies by −0.15 eV at +3, −0.07 eV at +2 and +0.01 eV at +1. HSE06 wasn't run in that cell, and its energies at those charges are given the same changes. Any other charge takes the change of the nearest one that was repeated.", "As the Fermi level rises through the gap, the defect's charge goes from +3 to +2, then +1, then 0. (+3/+2) lies 0.11 eV above the valence-band top and 2.16 eV below the conduction-band bottom. (+2/+1) lies 0.56 eV above the valence-band top and 1.71 eV below the conduction-band bottom. (+1/0) isn't settled: at a charge of 0, its electron might trap itself in so polar a crystal, and no distortion that would trap it was calculated. It isn't known whether the defect can turn negative.", "Counting from the valence-band top, the study from r²SCAN's energies, in the same gap, has (+3/+2) at 0.33 eV; (+2/+1) at 0.57 eV; (+1/0) not settled.", "At a charge of +1, it has 3 N at 1.95 to 2.17 Å. At a charge of +2, with one unpaired electron and 49% of the atoms' spin on one Cu, it has 3 N at 1.91 to 2.07 Å. At a charge of +3, it has 4 N at 1.90 to 2.14 Å.", "The defect's own relaxation in HSE06 gained 0.19 eV at +3, 0.02 eV at +2 and 0.01 eV at +1.", "At a charge of +2 the defect can capture an electron from the conduction-band bottom, which frees 1.71 eV. The atoms then move, by 1.7 amu^½ Å in mass-weighted distance, and give 0.59 eV to phonons, so the emission peaks at 1.12 eV. Of that relaxation, 0.15 eV is the correction for the cell's size, mostly for the ions' polarisation beyond it. The motion and its forces are only those within the cell. By the forces that set off that motion, the phonons' mean energy is 62 meV, and so the Huang–Rhys factor is 9.4. That makes the band 0.45 eV wide at half its height in the cold, and 0.49 eV at 300 K. The two states' parabolas cross 0.54 eV up, which is the classical barrier to capture without light. Any error in HSE06's gap passes into these energies. Stiff modes rule the phonons' mean energy, so the Huang–Rhys factor is a lower bound. This isn't the light of a transition within Cu's own d or f shells, which wasn't calculated. This hybrid's light, as it's calculated here, wasn't checked against measurement.", "Where Cu has a partly filled d or f shell, its levels are less sure, since its starting structures and spins come from semilocal functionals, and a hybrid too can misplace such a shell. That near the valence-band top, and at so high a charge, (+3/+2) may not lie in the gap at all, given the error of the correction for the cell's size."], "on DD-RSH-CAM": ["Our DFT code then relaxed the perfect cell and four of the defect's structures in DD-RSH-CAM, on the same lattice. The perfect cell's atoms moved by up to 0.01 Å, which gained 0.04 eV, and the defect's structures were given the same moves beforehand. The valence-band top and the gap of 2.31 eV are DD-RSH-CAM's by our DFT code for the crystal's own cell, whose atoms were relaxed likewise, but on a k-mesh and with its symmetry kept. That widened the gap by 0.01 eV. DD-RSH-CAM's share of exact exchange falls from 100% at short range to 11% at long range, which is the inverse of the crystal's electronic permittivity, and is half way between at 0.3 Å. Where a band edge is made of d levels whose shell isn't full, DD-RSH-CAM's gap can be far too wide: by 1 to 3 eV in the monoxides from MnO to NiO (Liu et al., 2020, J. Phys.: Condens. Matter 32, 015502). In our tests it is 0.7 eV too wide in TiO₂, whose shell is empty, and in LiCoO₂, whose cobalt has no moment, it is 6.5 eV where HSE06 gives 4.2.", "At each structure's end our DFT code searched for a lower electronic state, with the net spin free. The atoms were held in that search, so it can miss a state that is lower only once they have moved. At a charge of +3 the state that counts is that search's, with opposed moments and no net spin, and lies 0.18 eV below the state with no net spin from which the search began, which is part of its gain on relaxing.", "At a charge of +3 the defect was also relaxed from the structure and spin that it has in HSE06, which gave no clearly lower state that it holds tightly.", "With r²SCAN, VASP also relaxed the states that are stable or nearly so in a larger supercell, of 160 atoms whose images lie 12.9 Å apart, and corrected them likewise. That changed their energies by −0.15 eV at +3, −0.07 eV at +2 and +0.01 eV at +1. DD-RSH-CAM wasn't run in that cell, and its energies at those charges are given the same changes. Any other charge takes the change of the nearest one that was repeated.", "As the Fermi level rises through the gap, the defect's charge goes from +2 to +1, then 0. (+2/+1) lies 1.08 eV above the valence-band top and 1.23 eV below the conduction-band bottom. (+1/0) isn't settled: at a charge of 0, its electron might trap itself in so polar a crystal, and no distortion that would trap it was calculated. It isn't known whether the defect can turn negative.", "Counting from the valence-band top, the study from r²SCAN's energies, in HSE06's gap of 2.3 eV, has (+3/+2) at 0.33 eV; (+2/+1) at 0.57 eV; (+1/0) not settled. That puts (+3/+2) 1.94 eV and (+2/+1) 1.70 eV below HSE06's conduction-band bottom.", "At a charge of +1, it has 3 N at 1.98 to 2.21 Å. At a charge of +2, with one unpaired electron and 73% of the atoms' spin on one Cu, it has 3 N at 1.93 to 2.11 Å.", "The defect's own relaxation in DD-RSH-CAM gained 0.39 eV at +3, 0.07 eV at +2 and 0.05 eV at +1.", "At a charge of +2 the defect can capture an electron from the conduction-band bottom, which frees 1.23 eV. The atoms then move, by 1.9 amu^½ Å in mass-weighted distance, and give 0.69 eV to phonons, so the emission peaks at 0.54 eV. Of that relaxation, 0.17 eV is the correction for the cell's size, mostly for the ions' polarisation beyond it. The motion and its forces are only those within the cell. By the forces that set off that motion, the phonons' mean energy is 59 meV, and so the Huang–Rhys factor is 12. That makes the band 0.48 eV wide at half its height in the cold, and 0.53 eV at 300 K. The two states' parabolas cross 0.10 eV up, which is the classical barrier to capture without light. Any error in DD-RSH-CAM's gap passes into these energies. Stiff modes rule the phonons' mean energy, so the Huang–Rhys factor is a lower bound. This isn't the light of a transition within Cu's own d or f shells, which wasn't calculated. This hybrid's light, as it's calculated here, wasn't checked against measurement.", "Where Cu has a partly filled d or f shell, its levels are less sure, since its starting structures and spins come from semilocal functionals, and a hybrid too can misplace such a shell."]}, "run_times": ["HSE06 single point, with a search for lower states, in our DFT code, 2 runs (80 to 81 atoms): 360 to 618 s each on 8 vCPUs (AMD EPYC, Intel Xeon).", "HSE06 relaxation, with a search for lower states, in our DFT code, 5 runs (80 to 81 atoms): 414 to 4,747 s each on 8 vCPUs (AMD EPYC, Intel Xeon).", "HSE06 band edges of the host in our DFT code (16 atoms): 33 s on 16 vCPUs (AMD EPYC).", "HSE06 relaxation of the host's own cell in our DFT code (16 atoms): 104 s on 8 vCPUs (AMD EPYC).", "HSE06 band edges of the host in our DFT code (16 atoms): 78 s on 8 vCPUs (AMD EPYC).", "DD-RSH-CAM single point, with a search for lower states, in our DFT code, 2 runs (80 to 81 atoms): 357 to 937 s each on 8 vCPUs (AMD EPYC).", "DD-RSH-CAM relaxation, with a search for lower states, in our DFT code, 5 runs (80 to 81 atoms): 778 to 8,757 s each on 8 vCPUs (AMD EPYC, Intel Xeon).", "DD-RSH-CAM band edges of the host in our DFT code (16 atoms): 43 s on 16 vCPUs (AMD EPYC).", "DD-RSH-CAM relaxation of the host's own cell in our DFT code (16 atoms): 138 s on 8 vCPUs (AMD EPYC).", "DD-RSH-CAM band edges of the host in our DFT code (16 atoms): 245 s on 8 vCPUs (Intel Xeon).", "HSE06 single point of a reference in our DFT code (1 atoms): 15 s on 8 vCPUs (AMD EPYC).", "r²SCAN single point, with a search for lower states, in our DFT code, 4 runs (80 to 81 atoms): 58 to 276 s each on 8 vCPUs (AMD EPYC).", "r²SCAN single point of a reference in our DFT code (1 atoms): 4 s on 8 vCPUs (AMD EPYC).", "G₀W₀ of the host in our DFT code (16 atoms): 69 s on 16 vCPUs (Intel Xeon).", "G₀W₀ of a doped supercell in our DFT code, 2 runs (81 atoms): 136 to 151 s each on 16 vCPUs (Intel Xeon)."]}